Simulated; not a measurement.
{"formula": "C8H9BrOS", "space_group": "P-1", "property": "electric field gradients and quadrupole couplings", "method": {"name": "r²SCAN+rVV10", "program": "dft", "known_error": "In our tests on 74 crystals, 83 quadrupole couplings of various elements lay typically 10% from the measured ones, and within 25% four times in five, though small ones can be far off."}, "notes": ["The gradients are for atoms at rest. Vzz is the tensor's principal value of largest size. A coupling is the size of eQVzz/h, for the isotope's tabulated quadrupole moment Q (Stone, IAEA, INDC(NDS)-0833, 2021). A site's number counts its element's sites in the structure's order.", "Our tests had no ²H. Where water or a CH₃, NH₃ or NH₄ group turns, a measured coupling is an average, and can be far smaller.", "The remaining notes are on the crystal's structure and ground state.", "In a crystal of molecules, the gap in r²SCAN+rVV10 was typically 35 to 45% narrower than by G₀W₀ in our tests."], "caution": "Some of these results are doubtful; see the notes after them.", "values": {"sites": {"C1": {"Vzz_1e21_V_per_m2": 2.41, "asymmetry": 0.74}, "C2": {"Vzz_1e21_V_per_m2": 2.66, "asymmetry": 0.44}, "C3": {"Vzz_1e21_V_per_m2": 2.79, "asymmetry": 0.54}, "C4": {"Vzz_1e21_V_per_m2": 3.22, "asymmetry": 0.31}, "C5": {"Vzz_1e21_V_per_m2": 3.67, "asymmetry": 0.29}, "C6": {"Vzz_1e21_V_per_m2": 4.22, "asymmetry": 0.05}, "C7": {"Vzz_1e21_V_per_m2": 1.29, "asymmetry": 0.97}, "C8": {"Vzz_1e21_V_per_m2": 2.5, "asymmetry": 0.66}, "H1": {"Vzz_1e21_V_per_m2": 2.72, "asymmetry": 0.02, "isotope": "2H", "quadrupole_coupling_size_MHz": 0.188, "highest_NQR_line_MHz": 0.142}, "H2": {"Vzz_1e21_V_per_m2": 2.64, "asymmetry": 0.03, "isotope": "2H", "quadrupole_coupling_size_MHz": 0.183, "highest_NQR_line_MHz": 0.138}, "H3": {"Vzz_1e21_V_per_m2": 2.92, "asymmetry": 0.04, "isotope": "2H", "quadrupole_coupling_size_MHz": 0.202, "highest_NQR_line_MHz": 0.154}, "H4": {"Vzz_1e21_V_per_m2": 2.93, "asymmetry": 0.04, "isotope": "2H", "quadrupole_coupling_size_MHz": 0.203, "highest_NQR_line_MHz": 0.154}, "H5": {"Vzz_1e21_V_per_m2": 2.8, "asymmetry": 0.06, "isotope": "2H", "quadrupole_coupling_size_MHz": 0.193, "highest_NQR_line_MHz": 0.148}, "H6": {"Vzz_1e21_V_per_m2": 2.71, "asymmetry": 0.04, "isotope": "2H", "quadrupole_coupling_size_MHz": 0.187, "highest_NQR_line_MHz": 0.142}, "H7": {"Vzz_1e21_V_per_m2": 2.74, "asymmetry": 0.01, "isotope": "2H", "quadrupole_coupling_size_MHz": 0.189, "highest_NQR_line_MHz": 0.143}, "H8": {"Vzz_1e21_V_per_m2": 2.75, "asymmetry": 0.02, "isotope": "2H", "quadrupole_coupling_size_MHz": 0.19, "highest_NQR_line_MHz": 0.143}, "H9": {"Vzz_1e21_V_per_m2": 2.69, "asymmetry": 0.03, "isotope": "2H", "quadrupole_coupling_size_MHz": 0.186, "highest_NQR_line_MHz": 0.141}, "O": {"Vzz_1e21_V_per_m2": -19.6, "asymmetry": 0.7, "isotope": "17O", "quadrupole_coupling_size_MHz": 12.1, "highest_NQR_line_MHz": 3.38}, "S": {"Vzz_1e21_V_per_m2": -26.8, "asymmetry": 0.67, "isotope": "33S", "quadrupole_coupling_size_MHz": 44.9, "highest_NQR_line_MHz": 24.1}, "Br": {"Vzz_1e21_V_per_m2": 69.7, "asymmetry": 0.05, "Vzz_axis": "towards a neighbouring C", "isotope": "79Br", "quadrupole_coupling_size_MHz": 520, "highest_NQR_line_MHz": 260}}}, "structure": {"cell": {"a": 6.374, "b": 7.519, "c": 8.589, "alpha": 82.34, "beta": 89.38, "gamma": 81.07}, "sites": [["C", "2i", 0.0061, 0.2754, 0.1578], ["C", "2i", 0.0447, 0.2544, 0.4644], ["C", "2i", 0.1046, 0.1756, 0.0538], ["C", "2i", 0.137, 0.2216, 0.3077], ["C", "2i", 0.2962, 0.0625, 0.1391], ["C", "2i", 0.3526, 0.2975, 0.2848], ["C", "2i", 0.4593, 0.1943, 0.1548], ["C", "2i", 0.4664, 0.255, 0.4426], ["H", "2i", -0.0438, 0.1478, 0.5141], ["H", "2i", 0.0619, 0.616, 0.548], ["H", "2i", 0.0736, 0.1846, 0.9292], ["H", "2i", 0.1254, 0.6141, 0.8606], ["H", "2i", 0.3607, 0.9335, 0.1004], ["H", "2i", 0.3864, 0.8818, 0.8055], ["H", "2i", 0.425, 0.6502, 0.5414], ["H", "2i", 0.4786, 0.2826, 0.0462], ["H", "2i", 0.443, 0.8817, 0.5468], ["O", "2i", 0.2212, 0.0341, 0.2984], ["S", "2i", 0.2653, 0.2661, 0.5961], ["Br", "2i", 0.2963, 0.5648, 0.2246]], "relaxed_in": "r²SCAN+rVV10", "starting_structure": "a measured one from the Crystallography Open Database"}, "ground_state": {"method": "r²SCAN+rVV10", "program": "dft", "energy_above_hull_meV_per_atom": 235, "magnetic_order": "none"}, "notes_on_the_results": {"notes": ["By Löwdin's projections, Br's p orbital along the axis of Vzz holds 1.26 electrons, and the two across it 1.95 each on average. These counts move charge from anions to cations, so they compare only between sites with like neighbours, and to about 0.03 electron. In our tests such counts followed large changes of a gradient, but not always those of about 10%.", "Where the asymmetry is near 1, Vzz's sign and axis say little.", "The remaining notes are on the crystal's structure and ground state.", "Its volume ends 7% smaller than in the measured structure from which it began. The calculation leaves out thermal and zero-point expansion."]}, "run_times": {"this_property": ["r²SCAN+rVV10 single point with electric field gradients (40 atoms, 96 k-points): 24 s on 16 vCPUs (Intel Xeon).", "r²SCAN+rVV10 single point (40 atoms, 96 k-points): 22 s on 16 vCPUs (AMD EPYC).", "Together these used 12 vCPU-minutes."]}}